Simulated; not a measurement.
{"formula": "HfZr2Si2", "space_group": "P4/mbm", "property": "surface energy and work function", "of": {"face": "(1 0 0)", "termination": "half a plane of Hf, with Si at 0.87 Å beneath it as cut"}, "method": {"name": "r²SCAN on a slab", "program": "dft", "known_error": "In our r²SCAN tests, work functions were 0.2 eV too low on average and up to 0.7 (37 faces of 16 crystals), and five elements' mean surface energies within 21% of measurement; compounds' are untested."}, "notes": ["The surface stress is rough: in our test on one face of a metal, it went from 0.8 to 1.9 N/m with the mesh and the thickness.", "The cut leaves half of one plane on each side, and a face that ends in a whole plane can have very different values.", "The slab is bare and stoichiometric. A learned potential (PET-OMat) chose its cut and starting positions, from which r²SCAN relaxed it. A reconstruction may have been missed, and no other thickness was tried.", "The values leave out spin–orbit coupling."], "values": {"surface_energy_J_per_m2": 2.21, "work_function_eV": 3.69, "tensile_surface_stress_averaged_over_directions_N_per_m": 1.6, "outer_atoms_move_out_from_slab_middle_A": {"Hf": -0.17}}, "structure": {"cell": {"a": 7.056, "c": 3.712}, "sites": [["Hf", "2a", 0, 0, 0], ["Zr", "4h", 0.1731, 0.6731, 0.5], ["Si", "4g", 0.3767, 0.8767, 0]], "relaxed_in": "r²SCAN", "starting_structure": "a calculated one from the Open Quantum Materials Database", "slab": {"atoms": 40, "thickness_A": 14.1, "surface_cell": {"a": 3.71, "b": 14.11, "gamma": 90.0}}}, "ground_state": {"method": "r²SCAN", "program": "dft", "energy_above_hull_meV_per_atom": 0, "magnetic_order": "none"}, "notes_on_the_results": {"notes": ["The cut breaks 15.3 Hf–Zr (3.20 Å), 15.3 Zr–Si (2.82 Å), 11.5 Zr–Zr (3.45 to 3.69 Å), 7.6 Hf–Si (2.80 Å) and 3.8 Si–Si (2.46 Å) bonds per nm², for the two new faces together.", "Another cut of this face gives 2.2 J/m², as the mean of its two sides."]}, "run_times": {"this_property": ["The learned potential PET-OMat, first guess at the structure, which DFT may not use (10 atoms): 18 s on 4 vCPUs (AMD EPYC).", "The learned potential PET-OMat, screening and relaxations of candidate slabs, 4 runs (at most 112 atoms): from 42 s (1 face) to 1.9 min (11 faces) on 16 vCPUs (AMD EPYC), summing to 4.9 min.", "r²SCAN relaxation in a fixed cell, 6 runs (cell with vacuum): from 48 s (30 atoms, 40 k-points, 5 steps) to 94 s (60 atoms, 20 k-points, 5 steps) on 16 vCPUs (Intel Xeon), summing to 6.8 min.", "r²SCAN single point, 11 runs: from 22 s (10 atoms, 1,200 k-points) to 1.8 min (60 atoms, 48 k-points, cell with vacuum) on 16 vCPUs (Intel Xeon), summing to 11 min.", "Together these used 6.1 vCPU-hours.", "These runs were for 6 cuts of its faces together."]}}